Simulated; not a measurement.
{"formula": "Ba3Al3As5", "space_group": "R-3c", "property": "point defect", "of": {"defect": "O on As's site", "site": ["As", "18e", 0.6306, 0, 0.25]}, "method": {"name": "HSE06 supercell at one k-point, with the atoms held where r²SCAN+rVV10 left them after a search in PBEsol, and corrected for its size", "program": "VASP 6.6.1, with our DFT code for the band gap and the permittivities, and pydefect 0.10.1 for the correction"}, "notes": ["Only the nearest neighbours are listed, so longer bonds may be left out.", "The remaining notes are on the crystal's structure and ground state.", "The gap in r²SCAN+rVV10 is typically 20 to 30% too narrow, by our tests."], "caution": "Some of these results are doubtful; see the notes after them.", "values": {"host_band_gap_eV": 1.95, "stable_charges": [1, -1], "transition_levels": [{"charges": "+1/-1", "above_valence_band_eV": 1.56, "below_conduction_band_eV": 0.39}]}, "structure": {"cell": {"a": 14.969, "c": 29.713}, "sites": [["Ba", "6a", 0, 0, 0.25], ["Ba", "12c", 0, 0, 0.1017], ["Ba", "36f", 0.0243, 0.472, 0.3272], ["Al", "18e", 0.271, 0, 0.25], ["Al", "36f", 0.0315, 0.4767, 0.0489], ["As", "18e", 0.6306, 0, 0.25], ["As", "36f", 0.0393, 0.2237, 0.9313], ["As", "36f", 0.0633, 0.1988, 0.3117]], "relaxed_in": "r²SCAN+rVV10", "starting_structure": "a measured one from the Crystallography Open Database"}, "ground_state": {"method": "r²SCAN+rVV10", "program": "our DFT code", "energy_above_hull_meV_per_atom": 0, "magnetic_order": "none"}, "notes_on_the_results": {"notes": ["Charges from +1 to −1 were calculated, in a supercell of 66 atoms whose images lie 13.1 Å apart. There, at one mean-value k-point, away from Γ, VASP relaxed 13 defect structures with PBEsol, and then, with r²SCAN+rVV10, the best at each charge that the defect held. A relaxation stops, often at its first step in the second functional, once it is predicted to gain under 4 meV more in the first or 8 meV in the second, and that gain is counted. One that runs out of steps may have up to 50 meV left. The size correction (after Kumagai and Oba) uses a static permittivity of 16.1. Of three sites it is on the one that is lowest at a charge of +1, by 0.26 and 0.98 eV in PBEsol. Its other charges were started only there, and on another site its levels may differ.", "VASP then ran HSE06 on three of the defect's structures and on the perfect cell, with the atoms held. Those are the states that were stable in r²SCAN or might become so, and the hybrid hasn't tested any other charge. The valence-band top is the perfect cell's highest level, moved by r²SCAN's step from its k-point to the true top, and the gap of 1.9 eV is HSE06's by our DFT code.", "As the Fermi level rises through the gap, the defect's charge goes from +1 to −1. (+1/−1) lies 1.56 eV above the valence-band top and 0.39 eV below the conduction-band bottom. It takes more than one electron at once (negative U), and there the charge 0 lies 0.30 eV higher by a hydrogen-like estimate.", "Counting from the valence-band top, the study from r²SCAN+rVV10's energies, in the same gap, has (+1/−1) at 1.48 eV.", "At a charge of +1, it has 2 Al at 1.77 Å, where As had 2 Al at 2.41 Å, and lies 1.1 Å off the site. At a charge of −1, it has 2 Al at 1.76 to 1.81 Å, where As had 2 Al at 2.41 Å, and lies 1.1 Å off the site, and one Al atom has moved 1.5 Å towards the defect's site."], "on_the_method": {"known_error": "Twenty donors' levels were 0.13 eV from measured ones on average, but the eight deeper than 0.1 eV were 0.3 off and the worst 1.2."}}, "run_times": {"this_property": ["Our DFT code, r²SCAN single point, 2 runs (66 atoms): 17 s (9 k-points) and 25 s (3×3×3 k-mesh) on 16 vCPUs (AMD EPYC).", "Our DFT code, r²SCAN single point with band energies, 3 runs (66 atoms): from 31 s (16 k-points, bands at 4 k-points) to 75 s (9 k-points, bands at 25 k-points) on 16 vCPUs (AMD EPYC), summing to 2.9 min.", "Our DFT code, HSE06 single point (66 atoms, 4 k-points): 9.6 min on 32 vCPUs (AMD EPYC).", "Our DFT code, r²SCAN DFPT Γ-point phonons, permittivity and Born charges with their ground state (66 atoms, 2×2×2 k-mesh, further k-points of its own for the field's response): 7.6 min on 16 vCPUs (AMD EPYC).", "pydefect, finite-size charge corrections, 14 runs: 3 to 5 s each on 4 vCPUs, summing to 46 s.", "Its runs, timed or not, include those on the perfect crystal, and the semilocal search for the defect's structures."]}}